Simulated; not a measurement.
{"material": "amorphous La₆₆Hf₂₂Ti₁₂ oxide", "family": "amorphous high-κ oxides", "design": {"base": "La", "second": "Ti", "second_percent": 12, "third": "Hf", "third_percent": 22, "fourth": null, "fourth_percent": 0, "nitrogen": 0}, "nominal_atomic_percent": {"Hf": 8.24, "La": 24.72, "O": 62.55, "Ti": 4.49}, "method": "One cell of this glass, which learned potentials quenched from the melt and DFT then relaxed. One cell's values scatter about the glass's. Springs kept the hot anions from pairing. So fast a quench leaves more disorder than a real glass has, and the composition may really crystallise or unmix. VASP then calculated the cells in r²SCAN+rVV10 at one k-point, without spin. A cell counts as relaxed if no force is over 0.15 eV/Å. A learned potential proposes how the ions follow a strain or a field, and directions in which it slides are pinned. That can leave one cell's modulus a fifth too high. The moduli are Voigt's averages, an upper bound. Neighbours are counted within 1.32 times the cation's usual distance to its three nearest anions, and their means are over the cations. The mean bond length averages each kind of bond's median. The formation energy is from the elements' crystals and molecules, whose runs had their own cutoff and k-meshes, with no correction. The electrons' responses are plain r²SCAN's. The spectrum is of independent electrons on a finer mesh, with the empty bands raised by HSE06's shift. Tauc's line is fitted where α is 30,000 to 200,000 per cm, and no gap is given where it ends well below the cells' lowest transitions. The index is at 633 nm, from ε∞ in a finite field, with that spectrum's dispersion.", "check_against_measurements": {"summary": "Against measurements on dense films and bulk glasses of oxides and oxynitrides, this method's mean error, and its root-mean-square error in a change, were: density 1% low and 5% (45 cases); Young's modulus 18% low and 21% (29 cases); index 1% high and 3% (34 cases); dielectric constant κ 3% low and 37% (76 cases); Tauc gap 13% low and 23% (31 cases, and 1 with no value). Over amorphous materials of all sorts, they were 1% high and 2% for 50 bond lengths, and 1% high and 13% for 53 coordination numbers. No formation energy or thermal conductivity was compared.", "properties": {"density": {"bar": "met", "least_change_taken_as_resolved": "12%"}, "Young's modulus": {"bar": "missed, with an error in a change of 21% (23% among films), against a bar of 11% and 64% for predicting no change", "least_change_taken_as_resolved": "26%"}, "refractive index": {"bar": "missed, with an error in a change of 4.1% among films, against a bar of 3.5% and 19% for predicting no change", "least_change_taken_as_resolved": "7%"}, "dielectric constant κ": {"bar": "missed, with an error in a change of 37% (45% among films), against a bar of 15% and 90% for predicting no change", "least_change_taken_as_resolved": "57%"}, "Tauc gap": {"bar": "missed, with an error in a change of 23%, against a bar of 9% and 39% for predicting no change", "least_change_taken_as_resolved": "26%"}, "mean bond length": {"bar": "missed, with an error in a change of 2.7% among films, against a bar of 2% and 22% for predicting no change", "least_change_taken_as_resolved": "4%"}, "mean coordination number": {"bar": "missed, with an error in a change of 13% (15% among films), against a bar of 10% and 69% for predicting no change", "least_change_taken_as_resolved": "17%"}}}, "known_limit": "In the comparison with measurements, five of nine films with much La or Zr had a calculated κ of 1.6 to 1.8 times the measured one, though two of LaLuO₃ had a third too little. So a rise in κ that comes from adding either may not be real.", "atoms_in_the_cell": {"Hf": 8, "La": 24, "O": 60, "Ti": 4}, "density_g_per_cm3": 6.814, "youngs_modulus_gpa": 81.217, "mean_coordination": 6.528, "mean_bond_length_angstrom": 2.356, "formation_energy_ev_per_atom": -3.692, "static_dielectric_constant": 27.291, "refractive_index": 2.11, "tauc_gap_ev": 4.72, "bulk_modulus_gpa": 100.696, "shear_modulus_gpa": 29.737, "electronic_dielectric_constant": 4.309, "hse06_gap_between_levels_at_gamma_ev": 4.756, "failures": [], "structure_from_the_learned_potential": {"cubic_cell_side_angstrom": 11.317, "positions_angstrom": {"Hf": [[4.275, 4.932, 6.102], [0.422, 3.355, 10.628], [7.798, 3.995, 5.282], [10.159, 2.537, 2.185], [2.886, 5.284, 0.95], [6.418, 0.356, 1.204], [1.379, 10.917, 3.683], [4.603, 10.484, 9.681]], "La": [[8.399, 5.025, 9.083], [3.211, 1.446, 1.048], [2.356, 1.883, 7.624], [11.25, 9.889, 6.694], [8.086, 0.65, 4.135], [10.081, 10.44, 1.671], [8.718, 1.557, 10.312], [6.957, 3.742, 1.629], [1.807, 3.338, 4.128], [11.233, 5.571, 6.437], [6.541, 7.396, 6.75], [5.449, 9.493, 3.678], [2.874, 7.406, 8.718], [0.821, 10.674, 10.091], [3.537, 10.141, 6.356], [5.018, 3.362, 9.638], [3.024, 9.016, 1.098], [2.017, 7.392, 4.346], [5.868, 6.805, 10.971], [10.384, 5.891, 1.602], [9.422, 8.167, 4.588], [10.037, 1.979, 7.097], [8.195, 9.45, 9.405], [6.416, 0.861, 7.434]], "O": [[7.148, 7.692, 3.869], [1.227, 8.249, 10.68], [8.737, 3.013, 3.595], [4.039, 1.176, 6.133], [7.492, 10.195, 2.436], [0.33, 0.538, 8.176], [9.513, 8.168, 2.114], [3.826, 3.719, 7.602], [2.961, 9.576, 3.716], [9.322, 7.163, 6.574], [6.585, 11.119, 10.604], [9.401, 3.847, 0.76], [9.846, 6.519, 10.56], [5.069, 8.714, 5.732], [1.736, 8.297, 6.515], [0.919, 5.068, 0.202], [4.529, 1.08, 8.899], [9.229, 10.471, 5.529], [3.745, 5.58, 10.483], [2.132, 2.625, 10.048], [5.487, 2.092, 0.414], [5.517, 7.884, 1.901], [4.552, 6.386, 4.392], [0.01, 3.97, 2.805], [2.684, 3.548, 1.849], [5.918, 9.919, 8.192], [7.519, 8.605, 0.125], [1.193, 10.545, 1.596], [3.013, 1.172, 3.498], [0.695, 6.286, 8.595], [0.646, 3.051, 6.308], [7.232, 7.073, 8.96], [0.194, 9.391, 4.117], [6.017, 1.667, 2.977], [8.598, 0.32, 8.362], [2.916, 9.931, 8.53], [10.63, 8.917, 8.867], [2.327, 6.874, 1.982], [10.972, 0.919, 3.225], [7.737, 2.131, 5.918], [4.448, 6.507, 7.394], [9.283, 4.269, 6.582], [4.321, 8.566, 10.441], [6.85, 4.889, 3.695], [2.996, 10.996, 10.918], [9.801, 10.719, 10.826], [11.219, 1.819, 0.441], [4.343, 3.354, 4.671], [6.741, 4.655, 10.649], [1.475, 0.023, 5.662], [10.301, 3.21, 9.227], [11.104, 6.489, 4.261], [8.427, 1.227, 1.459], [4.952, 5.298, 1.686], [6.408, 4.931, 6.397], [5.944, 0.111, 5.005], [7.228, 2.747, 8.839], [4.715, 10.8, 1.649], [2.307, 5.241, 5.467], [7.64, 6.269, 1.553]], "Ti": [[7.655, 8.075, 1.82], [4.654, 1.575, 4.394], [11.186, 7.406, 9.752], [5.764, 6.287, 3.102]]}}, "structure_relaxed_by_dft": {"cubic_cell_side_angstrom": 11.295, "positions_angstrom": {"Hf": [[4.261, 4.928, 6.088], [0.416, 3.355, 10.611], [7.783, 3.988, 5.258], [10.147, 2.537, 2.176], [2.877, 5.272, 0.95], [6.412, 0.352, 1.201], [1.385, 10.909, 3.686], [4.607, 10.458, 9.671]], "La": [[8.378, 5.005, 9.034], [3.193, 1.434, 1.045], [2.356, 1.864, 7.625], [11.222, 9.869, 6.693], [8.076, 0.659, 4.122], [10.08, 10.431, 1.69], [8.695, 1.528, 10.281], [6.96, 3.74, 1.61], [1.79, 3.301, 4.134], [11.227, 5.57, 6.434], [6.516, 7.381, 6.724], [5.438, 9.472, 3.657], [2.871, 7.383, 8.718], [0.818, 10.666, 10.084], [3.54, 10.12, 6.364], [4.995, 3.358, 9.62], [3.008, 8.994, 1.098], [2.014, 7.384, 4.341], [5.866, 6.79, 10.946], [10.393, 5.891, 1.616], [9.41, 8.157, 4.58], [10.019, 1.985, 7.073], [8.191, 9.389, 9.388], [6.413, 0.836, 7.415]], "O": [[7.14, 7.681, 3.861], [1.208, 8.228, 10.701], [8.719, 3.023, 3.583], [4.033, 1.175, 6.112], [7.481, 10.192, 2.434], [0.314, 0.551, 8.176], [9.509, 8.161, 2.102], [3.819, 3.702, 7.579], [2.958, 9.548, 3.697], [9.314, 7.198, 6.599], [6.567, 11.101, 10.569], [9.411, 3.85, 0.75], [9.803, 6.538, 10.535], [5.043, 8.688, 5.709], [1.691, 8.257, 6.513], [0.914, 5.076, 0.189], [4.513, 1.061, 8.863], [9.237, 10.464, 5.481], [3.724, 5.58, 10.456], [2.139, 2.621, 10.045], [5.479, 2.084, 0.398], [5.491, 7.859, 1.902], [4.525, 6.367, 4.385], [0.018, 3.965, 2.813], [2.659, 3.535, 1.845], [5.886, 9.864, 8.165], [7.475, 8.596, 0.129], [1.215, 10.572, 1.599], [3.008, 1.169, 3.501], [0.697, 6.263, 8.593], [0.646, 3.041, 6.302], [7.214, 7.062, 8.936], [0.198, 9.376, 4.096], [6.001, 1.651, 2.955], [8.578, 0.277, 8.332], [2.891, 9.909, 8.525], [10.626, 8.902, 8.852], [2.3, 6.846, 1.99], [10.977, 0.948, 3.243], [7.71, 2.135, 5.901], [4.421, 6.499, 7.374], [9.258, 4.285, 6.557], [4.313, 8.545, 10.424], [6.83, 4.886, 3.682], [2.998, 10.974, 10.888], [9.783, 10.681, 10.824], [11.208, 1.808, 0.446], [4.361, 3.35, 4.668], [6.739, 4.639, 10.611], [1.486, 0.036, 5.665], [10.285, 3.213, 9.202], [11.054, 6.479, 4.258], [8.411, 1.246, 1.447], [4.933, 5.279, 1.675], [6.391, 4.93, 6.377], [5.939, 0.1, 4.997], [7.219, 2.725, 8.8], [4.708, 10.767, 1.625], [2.292, 5.221, 5.454], [7.64, 6.249, 1.553]], "Ti": [[7.652, 8.05, 1.82], [4.656, 1.578, 4.384], [11.164, 7.39, 9.746], [5.73, 6.263, 3.091]]}}, "run_times": ["melt and quench on the learned potential PET-MAD-S 1.6 (with VASP's single points, to correct its pressure), 6 runs (96 to 99 atoms): 12,575 to 30,314 s each on 4 vCPUs (AMD EPYC).", "r²SCAN+rVV10 relaxation in VASP, 6 runs (96 to 99 atoms): 615 to 9,374 s each on 16 vCPUs (AMD EPYC).", "r²SCAN response to a field in VASP, 4 runs (96 to 99 atoms): 2,366 to 2,848 s each on 16 vCPUs (AMD EPYC).", "r²SCAN+rVV10 force constants in VASP, 4 runs (96 to 99 atoms): 557 to 1,408 s each on 16 vCPUs (AMD EPYC).", "r²SCAN+rVV10 elastic constants in VASP, 6 runs (96 to 99 atoms): 1,670 to 3,568 s each on 16 vCPUs (AMD EPYC, Intel Xeon).", "HSE06 levels in VASP, 4 runs (96 to 99 atoms): 329 to 550 s each on 16 vCPUs (AMD EPYC, Intel Xeon).", "r²SCAN optical spectrum in VASP, 4 runs (96 to 99 atoms): 922 to 1,952 s each on 16 vCPUs (AMD EPYC)."]}